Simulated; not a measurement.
{"formula": "BaSiO3", "space_group": "P2_1/c", "property": "relaxed structure and formation energy", "method": {"name": "r²SCAN", "program": "dft", "known_error": "On oxides and halides in our tests, it missed measured formation enthalpies by 0.07 eV per atom and volumes by 1% on average. Its competing phases and elements may have used any of our builds. Put on one zero, their energies agreed within 0.13 meV per atom in nine of ten, but about one magnetic run in fifty ended in another state."}, "notes": ["A learned potential took the relaxation's first steps, and DFT finished it. No distortion of lower symmetry was looked for, except any that an order of spins or orbitals brings, so the crystal may be unstable against one.", "The hull is built from a list of measured and predicted phases of these elements, in the same method. Most of those were relaxed by a learned potential and then loosely by DFT, which in a few left the potential's cell as it was.", "A label such as Ba1 counts that element's sites, in the structure's order.", "The formation energy is relative to bcc Ba, diamond Si and O₂ molecules.", "The relaxed crystal is itself among the listed phases, one from the Materials Project.", "The gap in r²SCAN is typically 20 to 30% too narrow, by our tests."], "caution": "Some of these results are doubtful; see the notes after them.", "structure": {"cell": {"a": 7.821, "b": 6.308, "c": 14.231, "beta": 118.38}, "sites": [["Ba", "4e", 0.2111, 0.0994, 0.1246], ["Ba", "4e", 0.2569, 0.5949, 0.334], ["Si", "4e", 0.1704, 0.0877, 0.4095], ["Si", "4e", 0.4523, 0.6478, 0.1123], ["O", "4e", 0.0265, 0.6085, 0.8566], ["O", "4e", 0.0676, 0.1868, 0.8984], ["O", "4e", 0.3125, 0.0917, 0.3496], ["O", "4e", 0.327, 0.057, 0.5387], ["O", "4e", 0.3971, 0.6365, 0.5457], ["O", "4e", 0.4356, 0.6637, 0.2197]], "relaxed_in": "r²SCAN", "before_relaxation": {"source": "a calculated one from the Materials Project", "space_group": "P2_1/c", "cell": {"a": 7.929, "b": 6.399, "c": 14.354, "beta": 117.95}, "sites": [["Ba", "4e", 0.211, 0.1017, 0.125], ["Ba", "4e", 0.258, 0.593, 0.3353], ["Si", "4e", 0.1715, 0.0866, 0.4102], ["Si", "4e", 0.4516, 0.6487, 0.1128], ["O", "4e", 0.0275, 0.6068, 0.8551], ["O", "4e", 0.0718, 0.1878, 0.9012], ["O", "4e", 0.3159, 0.0906, 0.3515], ["O", "4e", 0.3229, 0.0527, 0.5392], ["O", "4e", 0.3977, 0.6353, 0.5474], ["O", "4e", 0.4382, 0.6616, 0.2215]]}}, "values": {"formation_energy_eV_per_atom": -3.218, "energy_above_hull_meV_per_atom": 25, "cohesive_energy_eV_per_atom": 6.26, "band_gap_eV": 5.49, "gap_is_direct": true, "least_direct_gap_eV": 5.49, "density_g_per_cm3": 4.59, "volume_Å3_per_atom": 15.44, "magnetic_order": "none", "dimensions_of_bonding": 3, "is_polar": false, "nearest_neighbours_Å": {"Si–O": 1.6, "Ba–O": 2.62}, "neighbours": {"Ba1": "8 O at 2.62 to 3.19 Å", "Ba2": "9 O at 2.64 to 3.36 Å [1 more O at 3.62 Å]", "Si1 and Si2": "4 O at 1.60 to 1.69 Å [SiO₄ tetrahedron, angles 104 to 116°]", "O1 and O5": "1 Si at 1.60 Å and 3 Ba at 2.67 to 2.86 Å", "O2": "1 Si at 1.60 Å and 4 Ba (3 at 2.73 to 2.91 and 1 at 3.36 Å)", "O3": "2 Si at 1.69 Å (136° apart) and 3 Ba (1 at 2.91, 1 at 3.16 and 1 at 3.20 Å)", "O4": "2 Si at 1.66 and 1.67 Å (134° apart) and 1 Ba at 2.84 Å", "O6": "1 Si at 1.60 Å and 3 Ba (1 at 2.62, 1 at 2.64 and 1 at 3.19 Å)"}, "shortest_distances_of_other_pairs_Å": {"Si–Si": 3.06, "Ba–Si": 3.42, "Ba–Ba": 3.73}, "lowest_mixture_of_other_formulas": [{"formula": "Ba2Si3O8", "space_group": "P2_1/c", "share_of_atoms": 0.65, "formation_energy_eV_per_atom": -3.201, "structure_is_from": "the Materials Project"}, {"formula": "Ba2SiO4", "space_group": "Pnma", "share_of_atoms": 0.35, "formation_energy_eV_per_atom": -3.263, "structure_is_from": "the Materials Project"}], "energy_above_that_mixture_meV_per_atom": 5}, "measured": ["Measured on BaSiO3 (P212121): density 4.4 g/cm³ (given as specific gravity).", "Measured on BaSiO3 (P212121): density 4.44 g/cm³.", "Measured on BaSiO3 (orthorhombic, P212121): density 4.399 g/cm³ (298 K).", "Measured on BaSiO3 (amorphous): formation enthalpy -376 kcal/mol, or -3.26 eV/atom (298 K, glassy).", "Measured on BaSiO3 (amorphous): formation enthalpy -376 kcal/mol (298 K, glassy).", "Measured on BaSiO3 (P212121): formation enthalpy -1623.6 kJ/mol, or -3.3655 eV/atom (298 K)."], "notes_on_the_results": {"notes": ["Its formula gives only the ratio of its atoms. Judged by their distances, some form Si4O12 groups.", "Through its 8 O, Ba1 shares a face with 1 Ba, edges with 5 Ba and 3 Si, and corners with 3 Ba and 4 Si. Through its 9 O, Ba2 shares a face with 1 Ba, edges with 7 Ba and 4 Si, and corners with 3 Ba and 3 Si. Through its 4 O, Si1 shares edges with 4 Ba, and corners with 3 Ba and 2 Si (Si–O–Si 134 to 136°). Through its 4 O, Si2 shares edges with 3 Ba, and corners with 4 Ba and 2 Si (Si–O–Si 134 to 136°).", "The crystal lies 25 meV per atom above another structure of this formula, one from the Materials Project in space group C2/c. That structure has a formation energy of −3.243 eV per atom and 17.1 Å³ per atom, and is listed with 30 atoms in its primitive cell. On its own mesh of k-points, that structure's gap is 5.2 eV in r²SCAN.", "Another structure of this formula, one from the Materials Project in space group P2_12_12_1, lies 10 meV per atom below the crystal.", "No moments survive from a start with parallel spins.", "The band gap is direct, at Γ. The valence bands are as high at the zone-boundary point k = (0.5, 0, 0), to within 0.01 eV. Here k is in the reciprocal axes of the conventional cell."]}, "run_times": {"relaxation_and_ground_state": ["The learned potential PET-MAD, first guess at the structure, which DFT may not use (40 atoms): 16 s on 4 vCPUs (AMD EPYC).", "r²SCAN single point, 2 runs (40 atoms): 12 s (18 k-points, spin-polarised) and 18 s (60 k-points) on 16 vCPUs (AMD EPYC).", "r²SCAN relaxation (40 atoms, 18 k-points, 5 steps): 17 s on 16 vCPUs (AMD EPYC).", "r²SCAN single point with band energies, 2 runs (40 atoms, 18 k-points): 11 s (bands at 10 k-points) and 28 s (bands at 56 k-points) on 16 vCPUs (AMD EPYC).", "Together these used 24 vCPU-minutes."]}}